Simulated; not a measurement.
{"material": "amorphous Sn₄₄Al₃₀Si₁₄In₁₂ oxide", "nominal_atomic_percent": {"Al": 10.75, "In": 4.3, "O": 64.16, "Si": 5.02, "Sn": 15.77}, "how_its_cells_were_made": "The learned potential PET-MAD-S 1.6 cooled 6 melts of about 100 atoms (starting temperature 3400 to 3700 K) at 75 to 82 K/ps, with its pressure corrected to DFT's, to 45% of their starting temperature, and then to 300 K in a few ps. VASP, in r²SCAN+rVV10 without spin, then relaxed each glass's atoms and volume at 0 K. Springs kept the hot anions from pairing. So fast a quench leaves more disorder than a real glass has, and the composition may really crystallise or unmix.", "cell": "Number 3 of 6. One cell's values scatter about the glass's.", "atoms_in_the_cell": {"Al": 12, "In": 4, "O": 66, "Si": 5, "Sn": 16}, "structure": {"method": "A learned potential's quench, last relaxed in r²SCAN+rVV10 by our DFT code.", "cubic_cell_side_angstrom": 10.787, "positions_angstrom": {"Al": [[4.14, 3.25, 10.65], [4.04, 10.18, 3.39], [8.28, 5.29, 2.11], [7.75, 7.72, 0.14], [7.16, 3.01, 10.66], [3.95, 8.67, 5.95], [3.09, 2.9, 7.3], [4.71, 2.31, 4.79], [3.72, 9.55, 9.14], [6.63, 10.37, 5.07], [6.94, 1.88, 2.82], [5.59, 5.51, 9.57]], "In": [[10.05, 5.04, 0.13], [5.99, 1.54, 7.48], [1.38, 8.09, 9.72], [4.84, 5.53, 6.75]], "O": [[8.79, 6.61, 0.95], [0.67, 7.1, 7.77], [4.09, 2.03, 1.13], [5.69, 4.09, 10.6], [6.46, 5.02, 8.09], [8.25, 3.99, 0.84], [2.2, 4.66, 7.29], [8.91, 9.35, 0.7], [8.19, 2.57, 3.76], [1.86, 2.19, 6.19], [4.07, 4.94, 3.77], [10.21, 3.71, 7.67], [0.49, 3.62, 10.03], [6.72, 10.37, 6.99], [5.69, 3.08, 3.51], [4.02, 5.77, 8.81], [6.25, 5.36, 5.05], [0.18, 10.5, 6.02], [0.88, 1.12, 3.69], [9.0, 8.93, 6.74], [1.48, 1.66, 0.65], [7.86, 8.21, 9.16], [8.66, 6.48, 3.67], [3.31, 0.2, 10.16], [2.54, 9.73, 5.57], [4.97, 9.45, 4.7], [3.09, 4.56, 0.49], [6.81, 1.67, 1.08], [3.38, 8.25, 10.31], [6.15, 7.45, 6.62], [8.18, 2.94, 9.21], [2.38, 9.96, 2.83], [4.43, 3.41, 6.2], [5.9, 1.21, 5.37], [10.06, 4.82, 2.38], [0.73, 5.03, 4.88], [6.08, 6.96, 10.43], [0.89, 10.03, 0.09], [3.81, 1.16, 3.77], [2.11, 9.55, 8.37], [3.26, 3.14, 9.1], [6.98, 0.14, 3.25], [8.48, 0.45, 5.39], [10.24, 8.9, 9.34], [3.42, 6.96, 5.95], [1.05, 6.2, 10.35], [9.36, 0.68, 7.84], [10.08, 9.21, 3.17], [4.14, 7.0, 2.21], [5.51, 9.68, 9.87], [4.74, 10.03, 1.72], [2.02, 3.45, 3.03], [7.59, 2.85, 6.49], [5.78, 1.79, 9.54], [3.76, 1.14, 7.41], [6.57, 5.34, 2.47], [8.79, 6.16, 6.56], [9.67, 0.82, 10.41], [7.48, 8.82, 4.5], [4.43, 9.01, 7.62], [9.07, 5.82, 9.13], [1.17, 1.14, 8.84], [6.82, 8.39, 1.55], [1.42, 6.7, 2.33], [0.68, 7.67, 4.88], [9.99, 2.57, 5.5]], "Si": [[9.4, 10.5, 6.59], [10.01, 10.05, 10.52], [5.67, 4.75, 3.62], [8.49, 2.16, 5.27], [1.72, 0.57, 10.3]], "Sn": [[5.24, 0.58, 0.28], [0.91, 9.75, 4.19], [7.53, 6.97, 5.23], [10.11, 2.2, 8.97], [2.89, 5.44, 2.26], [10.67, 6.36, 3.49], [0.83, 2.97, 4.62], [2.09, 4.81, 9.38], [6.36, 8.82, 8.1], [4.89, 8.12, 0.86], [8.18, 9.38, 2.66], [8.38, 4.42, 7.75], [9.48, 7.47, 8.05], [1.95, 0.26, 7.03], [1.54, 6.29, 6.22], [2.37, 1.55, 2.37]]}}, "density": {"method": "The volume that VASP's r²SCAN+rVV10 gave after the learned potential's quench.", "known_error": "It was 4% from the measured density (root mean square) in 45 oxide glasses and dense films.", "g_per_cm3": 5.13}, "thermal_conductivity": {"method": "Calculated by the harmonic theory of Allen and Feldman, in r²SCAN+rVV10 without spin, by our plane-wave PAW DFT code. That relaxed the cell's atoms again at its volume, to 0.003 eV/Å, and found its force constants by perturbation theory, at 500 eV and Γ. They were interpolated to 4×4×4 wavevectors, with the long-ranged forces of the Born charges. A mode's diffusivity sums its couplings to the others by the heat flux, and we gave that sum's delta function a Gaussian's standard deviation of 1.3 meV, which is four spacings of the lower half of the modes. The modes have Bose–Einstein statistics, and the structure is frozen at every temperature. Anharmonicity, the long free paths of sound waves, any electrons' heat and a film's interfaces are left out.", "known_error": "It usually reads low, and it failed its check on films. For about 55 bulk oxide glasses at room temperature, it gave a median 0.8 of the measured value, and 0.65 to 1.1 for eight in ten. About a quarter of those were measured as diffusivities, which we multiplied by our own heat capacities. For 19 oxide and nitride films the median was 0.8 too, but that range was 0.5 to 1.6, and it predicted the changes between one laboratory's films no better than assuming none. In–Zn and In–Ga–Zn oxides read 0.45 to 0.75, and no oxide of Hf or Zr could be checked. Other temperatures are nearly unchecked, and the cold values can be much lower still, as Si₃N₄'s was at 100 K.", "at_300_k_w_per_m_k": 0.796, "along_x_y_and_z_at_300_k_w_per_m_k": [0.804, 0.766, 0.818], "by_temperature_w_per_m_k": {"100 K": 0.407, "150 K": 0.559, "200 K": 0.665, "250 K": 0.741, "300 K": 0.796, "400 K": 0.866, "500 K": 0.906, "600 K": 0.931}}, "dielectric_response": {"method": "Perturbation theory in r²SCAN+rVV10 by our DFT code, on a shifted 2×2×2 mesh, with the ions' part from the harmonic modes at Γ. One soft mode can dominate that part in a cell.", "known_error": "These weren't themselves checked against measurements. In 356 oxide cells both constants were a median 2% above those of a method in VASP, whose static constant erred by about 25% against measured oxides. That one was 1.6 to 1.8 times too high for five of nine films with much La or Zr, and only 0.4 to 0.6 of the four highest measured constants, those of Nb₂O₅, SrTa₂O₆, LaLuO₃ and a bismuth borate.", "electronic_dielectric_constant": 3.57, "static_dielectric_constant": 11.2, "mean_born_charges_e": {"Al": 2.88, "In": 3.36, "O": -1.95, "Si": 3.39, "Sn": 3.98}}, "run_times": ["r²SCAN+rVV10 relaxation, perturbation theory with a field and Allen–Feldman sums in our DFT code (103 atoms): 706 s on 16 vCPUs (AMD EPYC)."]}